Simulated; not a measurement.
{"formula": "EuOBr", "space_group": "P4/nmm", "property": "magnetic ground state among collinear orders", "method": {"name": "r²SCAN+rVV10", "program": "dft", "known_error": "On compounds whose moments are Eu's in our tests, it told rightly whether a magnet has a net moment or is an antiferromagnet in 40 of 65, gave a net moment to 25 of the 51 antiferromagnets, and gave moments to all 6 that have no magnetic order. Its competing phases and elements may have used one too. Put on one zero, their energies agreed within 0.13 meV per atom in nine of ten, but about one magnetic run in fifty ended in another state."}, "notes": ["The moments are spins alone, and a site's is that within a sphere whose radius is about 0.4 of its atom's shortest bond.", "The polarisation is averaged over about 0.1 eV.", "r²SCAN can make the volume of a compound of divalent Eu 5% too small. It also binds trivalent Eu too weakly, by about 0.6 eV for each Eu atom beyond its usual error, in our test against measurement."], "caution": "Some of these results are doubtful; see the notes after them.", "values": {"magnetic_order": "ferromagnetic", "kind_of_order_is_decided_in_this_method": false, "net_moment_μB_per_formula_unit": 6.0, "magnetisation_T": 1.14, "site_moments_μB": {"Eu": 5.99, "O": -0.16, "Br": -0.03}, "spin_polarisation_at_fermi_level_percent": 100, "whole_band_gap_of_the_insulating_spin_eV": 4.19, "list_of_orders": [{"order": "parallel spins", "energy_meV_per_magnetic_atom": 0}, {"order": "spins opposed in none of the Eu–Eu pairs at 3.65 Å, none at 3.90 Å and all at 6.31 Å", "energy_meV_per_magnetic_atom": 0.6}, {"order": "spins opposed in 1/4 of the Eu–Eu pairs at 3.65 Å, 1/4 at 3.90 Å and 3/4 at 6.31 Å", "energy_meV_per_magnetic_atom": 7.8}, {"order": "spins opposed in half of the Eu–Eu pairs at 3.65 Å, half at 3.90 Å and half at 6.31 Å", "energy_meV_per_magnetic_atom": 13.4}, {"order": "spins opposed in all of the Eu–Eu pairs at 3.65 Å, none at 3.90 Å and none at 6.31 Å", "energy_meV_per_magnetic_atom": 18.4}]}, "structure": {"origin_choice": 2, "cell": {"a": 3.898, "c": 8.072}, "sites": [["Eu", "2c", 0.25, 0.25, 0.1483], ["O", "2a", 0.75, 0.25, 0], ["Br", "2c", 0.25, 0.25, 0.656]], "relaxed_in": "r²SCAN+rVV10", "starting_structure": "a measured one from the Crystallography Open Database"}, "ground_state": {"method": "r²SCAN+rVV10", "program": "dft", "energy_above_hull_meV_per_atom": 0}, "notes_on_the_results": {"notes": ["By their coarse meshes of k-points, the list's energies can be several meV off.", "Its Eu has a moment of about 6 μB, which marks it as trivalent, or nearly so. The real trivalent ion has no moment in its ground state, since its orbital moment, which is left out here, cancels its spin. r²SCAN+rVV10 also puts its one empty majority-spin 4f level at or just above the Fermi level, which closes any real gap or makes it far too narrow.", "The magnetic order is undecided, since the lowest states are too close to rank with confidence. One of them has opposed spins and no net moment, and the values are for another.", "This is the lowest state found from seven collinear starts. The list's distances and energies, per Eu, are from rougher runs with fewer k-points, on the structure relaxed from parallel spins. With the full k-points, and relaxed only where that promised a gain, the best other state lies 0.6 meV per Eu higher. The list leaves out further states, from +18.6 up.", "It is a half-metal, with its gap in the minority spin. r²SCAN puts europium's filled 4f states too high, which often closes a gap, and then makes its magnetic order and spin polarisation unreliable. In that functional the crystal's electrons nearly fill whole bands, so the real one may well be a semiconductor.", "r²SCAN+rVV10 can choose the wrong magnetic order in a metal."]}}